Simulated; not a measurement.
{"formula": "CaAlH5", "space_group": "P2_1/c", "property": "lattice thermal conductivity", "of": {"temperature_K": 300}, "method": {"name": "the phonons' Boltzmann equation with three-phonon, four-phonon and isotope scattering, and wave-like tunnelling between branches, on forces from r²SCAN", "program": "The DFT code, phono3py 4.13 and FourPhonon 1.3, with our own scripts for the force constants", "known_error": "In our test of r²SCAN near 300 K on 44 crystals that are bonded in three dimensions, it lay typically 13% above single crystals' measured values and 50% above polycrystals', and one in ten was off by a factor of 2. None of those was a metal or a magnet, or held hydrogen."}, "notes": ["The conductivity is a mean over directions, for the perfect lattice as it is at 0 K, whether or not that survives to this temperature.", "The force constants were fitted to the forces in 70 randomly displaced supercells, with Born charges found by perturbation theory with r²SCAN.", "The strongest bonds set the cubic forces' share, which says little of a loosely held atom.", "The carriers' medians are weighted by the heat that each mode carries, and that of the free path needn't be the product of the other two. These medians follow whichever modes still carry the heat, so more scattering can raise them.", "Branches are counted from the lowest at each wavevector.", "The phonons' mesh has 75 wavevectors, and a listed mode's share of the heat is that of all its equivalent wavevectors together. The modes nearest Γ also stand for the longer waves that the mesh misses, so their shares, and those of the lowest frequencies, depend on the mesh.", "Tunnelling between branches is in the conductivity, and is left out of the shares of the heat and of the medians.", "Hydrogen's zero-point motion is large, and its effect on the force constants is left out. In our test, r²SCAN gave LiH 1.5 times its measured conductivity, and NaH 3 times a pressed pellet's.", "An element's sites are numbered in the order in which the structure lists them.", "Wavevectors q are in the reciprocal axes of the conventional cell.", "The remaining notes are on the crystal's structure and ground state.", "The gap in r²SCAN is typically 20 to 30% too narrow, by our tests."], "structure": {"cell": {"a": 8.309, "b": 6.901, "c": 12.346, "beta": 128.4}, "sites": [["Ca", "4e", 0.1595, 0.2296, 0.3497], ["Ca", "4e", 0.2815, 0.7693, 0.0433], ["Al", "4e", 0.2863, 0.2196, 0.6579], ["Al", "4e", 0.3059, 0.6921, 0.3106], ["H", "4e", 0.0612, 0.2137, 0.6308], ["H", "4e", 0.111, 0.7115, 0.1395], ["H", "4e", 0.1503, 0.5639, 0.3359], ["H", "4e", 0.1957, 0.6135, 0.8373], ["H", "4e", 0.2356, 0.057, 0.5381], ["H", "4e", 0.2281, 0.0979, 0.0461], ["H", "4e", 0.3842, 0.0296, 0.7875], ["H", "4e", 0.389, 0.1444, 0.3027], ["H", "4e", 0.4531, 0.6965, 0.7759], ["H", "4e", 0.4961, 0.6951, 0.4826]], "relaxed_in": "r²SCAN", "starting_structure": "a measured one from the Crystallography Open Database"}, "values": {"conductivity_W_per_m_K": 5.3, "conductivity_by_axis_W_per_m_K": {"a": 5.3, "b": 5.0, "c": 6.2}, "principal_conductivities_W_per_m_K": [4.6, 5.0, 6.2], "isotopically_pure_conductivity_W_per_m_K": 5.3, "conductivity_in_100_nm_grains_W_per_m_K": 3.8, "conductivity_by_axis_within_one_100_nm_grain_W_per_m_K": {"a": 3.8, "b": 3.7, "c": 4.5}, "frequency_below_which_heat_is_carried_in_100_nm_grains_cm-1": {"50%": 88, "90%": 170}, "percent_of_heat_by_the_lowest_three_branches_in_100_nm_grains": 57, "lattice_thermal_diffusivity_mm2_per_s": 2.9, "isochoric_heat_capacity_MJ_per_m3_K": 1.79, "heat_carriers": {"median_free_path_nm": 32, "median_speed_km_per_s": 3.6, "median_lifetime_ps": 7.0, "percent_of_heat_capacity_that_carries_half_the_heat": 1.1}, "frequency_below_which_heat_is_carried_cm-1": {"50%": 82, "90%": 154}, "percent_of_heat_by_frequency_cm-1": {"0 to 40": 13, "40 to 60": 15, "60 to 80": 21, "80 to 100": 25, "100 to 120": 8, "120 to 140": 6, "140 to 160": 4, "160 to 180": 3, "180 to 200": 2, "over 200": 4}, "percent_of_heat_by_branch": {"1": 25, "2": 22, "3": 18, "4": 10, "5": 2, "6": 3, "7 to 168": 19}, "modes_that_carry_the_most_heat": [{"branch": 2, "at": "q = (0, 1/5, 0)", "equivalent_wavevectors": 2, "frequency_cm-1": 35, "speed_km_per_s": 3.6, "lifetime_ps": 41, "percent_of_heat": 4.0}, {"branch": 2, "at": "q = (1/5, 0, −1/3)", "equivalent_wavevectors": 2, "frequency_cm-1": 45, "speed_km_per_s": 4.7, "lifetime_ps": 23, "percent_of_heat": 3.6}, {"branch": 4, "at": "q = (0, 0, 1/3)", "equivalent_wavevectors": 2, "frequency_cm-1": 89, "speed_km_per_s": 7.4, "lifetime_ps": 8.2, "percent_of_heat": 3.5}, {"branch": 1, "at": "q = (1/5, 0, −1/3)", "equivalent_wavevectors": 2, "frequency_cm-1": 34, "speed_km_per_s": 3.4, "lifetime_ps": 40, "percent_of_heat": 3.2}, {"branch": 2, "at": "q = (1/5, 0, 0)", "equivalent_wavevectors": 2, "frequency_cm-1": 43, "speed_km_per_s": 4.1, "lifetime_ps": 22, "percent_of_heat": 2.9}, {"branch": 1, "at": "q = (1/5, 1/5, −1/3)", "equivalent_wavevectors": 4, "frequency_cm-1": 52, "speed_km_per_s": 4.2, "lifetime_ps": 13, "percent_of_heat": 2.9}, {"branch": 1, "at": "q = (1/5, 1/5, 0)", "equivalent_wavevectors": 4, "frequency_cm-1": 55, "speed_km_per_s": 3.7, "lifetime_ps": 15, "percent_of_heat": 2.7}, {"branch": 3, "at": "q = (0, 1/5, 0)", "equivalent_wavevectors": 2, "frequency_cm-1": 66, "speed_km_per_s": 6.2, "lifetime_ps": 9.0, "percent_of_heat": 2.6}], "heat_capacity_weighted_anharmonic_linewidth_percent_of_frequency": 2.2, "cubic_forces_at_classical_thermal_displacements_percent_of_harmonic": 18, "four_phonon_percent_of_heat_carrying_phonons_scattering": 6, "tunnelling_percent_of_conductivity": 8}, "ground_state": {"method": "r²SCAN", "program": "dft", "energy_above_hull_meV_per_atom": 0, "magnetic_order": "none"}, "notes_on_the_results": {"notes": ["The direction of the lowest principal value lies 5° from the normal to b and c.", "The conductivity would be 7% higher without four-phonon scattering, and unchanged in the relaxation-time approximation.", "Our own correction for the longest sound waves, which phono3py's mesh samples poorly, gives 19% of the conductivity.", "The grains' walls are taken to scatter every phonon. The conductivity in grains includes 0.42 W/(m K) of tunnelling, which was calculated again with the walls' scattering added to the modes' widths. The values by axis within one grain include tunnelling.", "Tunnelling isn't calculated again for the mean values without four-phonon scattering and with one isotope of each element, but is held at 0.41 W/(m K).", "By the fitted force constants, the lowest optical mode at Γ is 90 cm⁻¹, with 83% of its kinetic energy on Ca (52% on Ca1 and 30% on Ca2) and 14% on Al; and the lowest mode of the waves that double the cell, at q = (0, 0, 1/2), is 56 cm⁻¹, moving the atoms mostly along b, with 62% of its kinetic energy on Ca (31% on Ca2 and 31% on Ca1) and 32% on Al (18% on Al2 and 15% on Al1). A mode can be low because its atoms are heavy, so these shares needn't show which atom is held most loosely.", "A separate calculation of its harmonic spectrum, by frozen waves, found no imaginary mode at its own wavevectors."]}, "run_times": {"this_property": ["Drawing of randomly displaced supercells: 9 s on 4 vCPUs (AMD EPYC).", "r²SCAN single point, 74 runs: from 11 s (168 atoms, 4 k-points) to 63 s (280 atoms, 9 k-points) on 16 vCPUs (AMD EPYC), summing to 29 min.", "r²SCAN DFPT permittivity and Born charges with their ground state (56 atoms, 24 k-points, further k-points of its own for the field's response): 24 s on 16 vCPUs (AMD EPYC).", "phono3py and FourPhonon, phonon Boltzmann transport with three-phonon scattering and randomly sampled four-phonon processes, after a fit of force constants to given forces (56 atoms, 75 three-phonon q-points): 29 min on 32 vCPUs (AMD EPYC).", "Together these used 23 vCPU-hours."]}}